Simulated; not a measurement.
{"formula": "SrLa3Zn4", "space_group": "P4/mmm", "property": "magnetic ground state among collinear orders", "method": {"name": "r²SCAN", "program": "dft", "known_error": "On metals with no moment on V to Ni or in an f shell in our tests, it told rightly whether a magnet has a net moment or is an antiferromagnet in 4 of 7, gave moments to 7 of 18 that have no magnetic order, and made weak magnets' moments several times too large. Its competing phases and elements may have used any of our builds. Put on one zero, their energies agreed within 0.13 meV per atom in nine of ten, but about one magnetic run in fifty ended in another state."}, "notes": ["The moments are spins alone, and a site's is that within a sphere whose radius is about 0.4 of its atom's shortest bond.", "A label such as La1 counts that element's sites, in the structure's order."], "caution": "Some of these results are doubtful; see the notes after them.", "structure": {"cell": {"a": 5.359, "c": 7.541}, "sites": [["Sr", "1a", 0, 0, 0], ["La", "1b", 0, 0, 0.5], ["La", "1c", 0.5, 0.5, 0], ["La", "1d", 0.5, 0.5, 0.5], ["Zn", "4i", 0, 0.5, 0.2581]], "relaxed_in": "r²SCAN", "starting_structure": "a calculated one from the Alexandria database"}, "values": {"magnetic_order": "ferromagnetic", "kind_of_order_is_decided_in_this_method": false, "net_moment_μB_per_formula_unit": 0.28, "magnetisation_T": 0.015, "site_moments_μB": {"La1": 0.09, "La2": -0.04, "La3": 0.08}, "spin_polarisation_at_fermi_level_percent": -3, "list_of_orders": [{"order": "parallel spins", "energy_meV_per_magnetic_atom": 0}, {"order": "no moments", "energy_meV_per_magnetic_atom": 7.0}]}, "ground_state": {"method": "r²SCAN", "program": "dft", "energy_above_hull_meV_per_atom": 30}, "notes_on_the_results": {"notes": ["By their coarse meshes of k-points, the list's energies can be several meV off.", "The polarisation is averaged over about 0.1 eV, and is negative since it favours the minority spin.", "The magnetic order is undecided, since a rougher run with opposed spins, which are slight within the atomic spheres, ended near or below parallel spins and wasn't followed up. The values are for the lowest of the other states. DFT often gives a metal weak moments that the real one lacks, so this one's may not be real.", "No state is clearly lower than this one, of those found from seven collinear starts. The list's distances and energies, per magnetic atom, are from rougher runs with fewer k-points, on the structure relaxed from parallel spins. With the full k-points, and relaxed only where that promised a gain, the best other state lies 7.8 meV per magnetic atom higher. One rougher run, whose opposed spins are slight within the atomic spheres, ended 0.3 meV per magnetic atom below parallel spins, and isn't counted among the other states. So parallel spins may lead by less or not at all. The atoms that count as magnetic here are 2/3 of the La."]}}